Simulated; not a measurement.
{"formula": "Ba3TiS5", "space_group": "I4/mcm", "property": "surface energy and band edges", "of": {"face": "(1 0 0)", "termination": "Ba, with 2 S at 0.10 Å beneath it as cut"}, "method": {"name": "r²SCAN+rVV10 on a slab, with HSE06 for the band edges that are marked so", "program": "dft", "known_error": "In our tests on ten faces, ionisation energies were on average 0.4 eV off in HSE06 and 0.8 in r²SCAN, and up to 1.1 and 1.7 too low (MgO), and seven faces' affinities 0.3 and 0.4 eV off on average, and up to 0.9 and 1.2; the surface energy is untested."}, "notes": ["The cut breaks 17.1 Ba–S (3.09 to 3.49 Å) bonds per nm², for the two new faces together.", "The slab is bare and stoichiometric. A learned potential (PET-OMat) chose its cut and starting positions, from which r²SCAN+rVV10 relaxed it, with its middle held. A reconstruction may have been missed.", "The remaining notes are on the crystal's structure and ground state.", "The gap in r²SCAN+rVV10 is typically 20 to 30% too narrow, by our tests."], "values": {"surface_energy_J_per_m2": 0.64, "ionisation_energy_eV": 4.45, "electron_affinity_eV": 2.8, "ionisation_energy_hse06_eV": 4.75, "electron_affinity_hse06_eV": 2.54, "gap_at_face_eV": 1.65, "tensile_surface_stress_averaged_over_directions_N_per_m": 0.8, "outer_atoms_move_out_from_slab_middle_A": {"Ba": -0.13}}, "structure": {"cell": {"a": 8.421, "c": 13.869}, "sites": [["Ba", "4a", 0, 0, 0.25], ["Ba", "8h", 0.1612, 0.6612, 0], ["Ti", "4b", 0, 0.5, 0.25], ["S", "4c", 0, 0, 0], ["S", "16l", 0.1492, 0.6492, 0.3478]], "relaxed_in": "r²SCAN+rVV10", "starting_structure": "a measured one from the Crystallography Open Database", "slab": {"atoms": 90, "thickness_A": 21.1, "surface_cell": {"a": 8.42, "b": 13.87, "gamma": 90.0}}}, "ground_state": {"method": "r²SCAN+rVV10", "program": "dft", "energy_above_hull_meV_per_atom": 0, "magnetic_order": "none"}, "run_times": {"this_property": ["The learned potential PET-OMat, first guess at the structure, which DFT may not use (18 atoms): 10 s on 4 vCPUs (AMD EPYC).", "The learned potential PET-OMat, screening and relaxations of candidate slabs, 3 runs (at most 128 atoms): from 1.9 min (1 face) to 5.9 min (12 faces) on 16 vCPUs (AMD EPYC), summing to 11 min.", "r²SCAN+rVV10 relaxation in a fixed cell, 8 runs (4 k-points, cell with vacuum): from 19 s (36 atoms, 5 steps) to 2.0 min (108 atoms, 6 steps) on 16 vCPUs (AMD EPYC), summing to 6.5 min.", "r²SCAN+rVV10 single point, 13 runs: from 14 s (36 atoms, 24 k-points) to 70 s (108 atoms, 6 k-points, cell with vacuum) on 16 vCPUs, summing to 7.8 min.", "r²SCAN+rVV10 single point, 3 runs: from 15 s (18 atoms, 36 k-points) to 26 s (36 atoms, 4 k-points, cell with vacuum) on 4 vCPUs (AMD EPYC), summing to 61 s.", "r²SCAN+rVV10 single point with band energies, 4 runs (cell with vacuum): from 57 s (54 atoms, 9 k-points, bands at 10 k-points) to 3.2 min (108 atoms, 6 k-points, bands at 14 k-points) on 16 vCPUs (AMD EPYC), summing to 7.5 min.", "r²SCAN+rVV10 single point with band energies, 2 runs (18 atoms, bands at 1 k-point): 12 s (16 k-points) and 13 s (3×3×3 k-mesh) on 4 vCPUs (AMD EPYC).", "HSE06 single point with band energies (18 atoms, 3×3×3 k-mesh, bands at 3 k-points): 39 s on 16 vCPUs (AMD EPYC).", "HSE06 single point, 3 runs (cell with vacuum): from 7.8 min to 12 min (both of those: 36 atoms, 4 k-points) on 16 vCPUs (AMD EPYC), summing to 31 min.", "HSE06 single point (72 atoms, 2 k-points, cell with vacuum): 44 min on 32 vCPUs (AMD EPYC).", "Together these used 41 vCPU-hours.", "These runs were for 4 cuts of its faces together."]}}